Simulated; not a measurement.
{"fragment": "CH", "formula": "CH", "face": "Pt(111)", "about": "Part of a network of reactions for the thermal atomic layer deposition of Pt on itself. The slab was cut from the crystal at rev-vdW-DF2's lattice (a = 3.954 Å), and is 6.8 Å thick, with its lowest 50% of atoms held. In rev-vdW-DF2's tests of this slab with Cl, CO and an adatom, a finer k-mesh than the energies' moved an energy of adsorption by up to 0.02 eV (1.5%), a wider cell (where the site was the same) by 0.03 eV (1.7%), and more held layers by 0.04 eV (2.7%), where the percentages are of those energies' mean size.", "method": "Plane-wave PAW DFT. rev-vdW-DF2 made the structures and vibrations, from starts that learned potentials proposed, and r²SCAN+rVV10, optB88-vdW and RPBE are single points on those structures. optB88-vdW is close kin to rev-vdW-DF2, so their agreement shows little, and RPBE has no dispersion, so it binds large fragments too weakly. A star marks what is adsorbed. Each fragment is alone in its cell on a clean face, where a film that grows is crowded and rough. Energies are electronic, with no zero-point energy unless they say so. The slab is Pt76, with its lowest 38 atoms held, in a cell of 1.29 nm² by 22.5 Å, with a dipole correction. Its k-mesh is 2×2 shifted for structures and 3×3 shifted for energies, which are extrapolated from a Gaussian smearing of 0.2 eV. Each energy had a search for lower electronic states. rev-vdW-DF2's also tested for a magnet, and the other methods have spin only where it found one. Free molecules and solids were relaxed in rev-vdW-DF2 too, in cells and meshes of their own, and each method has one cutoff for them and the slab. Atoms count as bonded within 1.22 times the sum of their covalent radii plus 0.1 Å, and hollows of different stacking aren't told apart. Wavenumbers are with the slab held still, so by the reduced mass the stretch of a bond to one of its atoms is too low, by up to about half where that atom is much the lighter.", "search": "The learned potential PET-MAD relaxed 32 starts, which were made by docking it at random sites. It then tried 16 changes to the lowest. Another learned potential relaxed 48 more starts. DFT relaxed 2 of the proposed structures.", "known_errors": ["Against 9 binding energies of H, O and small molecules on Ru, Rh and Ir, derived from measurements, the mean absolute error was 0.33 eV (29% of the mean size) in rev-vdW-DF2, 0.49 (43%) in r²SCAN+rVV10, 0.33 (29%) in optB88-vdW and 0.29 (25%) in RPBE. In rev-vdW-DF2, all of them were too strong. RPBE's error is mostly that of NH₃ and two alkanes, which it binds too weakly or not at all. In rev-vdW-DF2, 7 differences between them of over 0.2 eV (0.61 on average) were 25% off, and 100% had the right sign. So rev-vdW-DF2 missed our pass mark (0.2 eV and 25%, with differences under 50% off and 85% right in sign). Trends between faces are barely tested. No measured case had a halogen, a precursor or a large ligand, or was on Mo or a compound.", "A random 75 early fragments were searched again, about three times as hard and from another seed. In rev-vdW-DF2 that found a state over 0.1 eV lower (3% of a mean formation energy) in 6 of them, by at most 0.8 eV. The larger ones among them had had about 50 to 65 starts on PET-MAD, where later ones have 112."], "formation_energy_eV": {"reaction": "CH4(g) → CH* + 1.5 H2(g)", "rev-vdW-DF2": 0.58, "r²SCAN+rVV10": 0.52, "optB88-vdW": 0.64, "RPBE": 0.98, "range": "0.46 eV, 68% of their mean size (0.12 eV without RPBE)", "signs": "agree"}, "in_rev-vdW-DF2": {"bonded": "C to 3 Pt", "bonds_to_the_slab_Å": {"C1–Pt(s)": [1.99, 1.99, 1.99]}, "own_bonds_Å": {"C1–H2": 1.1}, "bader_charge_e": -0.13, "bader_charges_e": {"C1": -0.24, "H2": 0.11}, "work_function_eV": {"clean": 5.95, "with_it": 5.73}, "d_band_centre_of_the_bonded_atoms_when_clean_eV": -2.18, "largest_move_of_a_slab_atom_Å": 0.15, "wavenumbers_cm-1": "471 473 592 776 781 2986", "poses_and_their_eV_above_it_on_the_structures_mesh": [["C to 3 Pt", 0.0], ["C to 3 Pt", 0.12]], "structure_Å": "C1 0.00 0.00 1.22; H2 0.00 0.00 2.32; Pt(s) 1.66 0.19 0.14; Pt(s) -0.66 -1.53 0.14; Pt(s) -1.00 1.34 0.14"}, "run_times": ["a search for a fragment's poses with the learned potential PET-MAD (78 atoms): 88 s on 16 vCPUs (Intel Xeon).", "relaxations with a learned potential, and not DFT (78 atoms): 5 s on one shared H100.", "rev-vdW-DF2 relaxation of a slab, 3 runs (76 to 78 atoms): 85 to 163 s each on 16 vCPUs (Intel Xeon).", "rev-vdW-DF2 single point on a slab, with a search for lower electronic states, 3 runs (76 to 78 atoms): 46 to 555 s each on 16 vCPUs (AMD EPYC, Intel Xeon).", "r²SCAN+rVV10 single point on a slab, with a search for lower electronic states, 2 runs (76 to 78 atoms): 208 to 443 s each on 16 vCPUs (AMD EPYC).", "optB88-vdW single point on a slab, with a search for lower electronic states, 2 runs (76 to 78 atoms): 71 to 106 s each on 16 vCPUs (AMD EPYC).", "RPBE single point on a slab, with a search for lower electronic states, 2 runs (76 to 78 atoms): 78 to 82 s each on 16 vCPUs (AMD EPYC, Intel Xeon).", "rev-vdW-DF2 force constants of an adsorbate by finite differences in the DFT code (78 atoms): 208 s on 16 vCPUs (AMD EPYC)."]}